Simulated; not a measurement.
{"material": "amorphous Y₀.₈Si₀.₂O₁.₁₆N₀.₂₉ on 4H-SiC", "family": "amorphous insulators on GaN and silicon carbide", "design": {"channel": "4H-SiC", "host": "Y", "guest": "Si", "share": 0.2, "nitrogen": 0.2}, "what": "one periodic stack of amorphous Y₀.₈Si₀.₂O₁.₁₆N₀.₂₉ and 4H-SiC(0001), with two interfaces", "formula": "Y32C120H24N14O55Si128", "method": "Quenched from the melt with the learned potential PET-MAD, and partly relaxed in r²SCAN with the channel's inner planes held. The barriers use this stack's line-up, HSE06 edges for the channel, and dielectric-dependent PBE0 edges for the vibrating glass. The channel is two mirrored halves, whose backs are capped with hydrogen and face each other across a gap.", "check_against_measurements": {"summary": "Barriers for holes were compared with 18 photoemission values from three groups, mostly of simple oxides on GaN. A change of insulator within one group's values was 0.63 eV off, against 1.03 eV for predicting no change, but among the metal oxides alone it was hardly better than predicting no change. Barriers for electrons failed the same check (1.6 eV off, no better than no change), and oxynitrides, the interface's own dipole and the other properties are unchecked.", "properties": {"barrier for holes": {"bar": "missed, with an error in a change of 0.63 eV, where 0.5 was allowed and predicting no change gives 1.03", "least_change_taken_as_resolved": "0.65 eV"}}, "failed": {"barrier for electrons": "an error in a change of 1.63 eV, against a bar of 0.50 and 1.60 for predicting no change"}}, "known_limit": "Against 12 measured cases on GaN and SiC, ten of this method's conduction edges were within about 0.8 eV, as often high as low. MgO's was about 3 eV too low, and that of an oxide of Al and Ti 1.5 eV too high. So a change in the barrier for electrons between insulators was no better than predicting none.", "caveats": ["By our own rule, a cell is partly crystallised if its cations' strongest Bragg peak is over half a perfect crystal's. Glassy ones have 0.15 to 0.4 of it, and some lie between.", "The hybrid's gaps of these glasses can miss those of real films by about 2 eV either way. Silica's is 9.9 eV against a measured 8.9 (Afanas'ev and Stesmans, 2000), and MgO's barriers on GaN are 2.3 eV for holes and 0.1 for electrons, against a measured 1.2 and 2.8 (Supardan and colleagues, 2019)."], "quench_ps": 13.8, "partly_crystallised": false, "strongest_bragg_peak_of_the_cations": 0.207, "barriers_ev": {"electrons": 0.498, "holes": 0.931}, "r2scan_gap_at_one_k_point_ev": 1.086, "largest_force_left_ev_angstrom": 0.083, "structure_from_learned_potential": {"lattice_angstrom": [[9.228, 5.328, 0.0], [-9.228, 5.328, 0.0], [0.0, 0.0, 45.896]], "sites_fractional": [["Si", 0.0036, 0.5017, 0.5978], ["Si", 0.1675, 0.84, 0.5999], ["Si", 0.0005, 0.0014, 0.5942], ["Si", 0.163, 0.3317, 0.5977], ["Si", 0.3328, 0.6701, 0.5943], ["Si", 0.3345, 0.1688, 0.5954], ["Si", 0.4965, 0.5035, 0.5979], ["Si", 0.6709, 0.835, 0.5979], ["Si", 0.4989, 0.0039, 0.5976], ["Si", 0.6644, 0.3334, 0.5996], ["Si", 0.8363, 0.6708, 0.5989], ["Si", 0.8305, 0.166, 0.5983], ["C", 0.1659, 0.6713, 0.5837], ["C", 0.3327, 0.0014, 0.5828], ["C", 0.1679, 0.169, 0.583], ["C", 0.3302, 0.5002, 0.5832], ["C", 0.5031, 0.8369, 0.5844], ["C", 0.5009, 0.338, 0.5837], ["C", 0.6665, 0.6666, 0.5838], ["C", 0.8331, 0.0024, 0.5826], ["C", 0.6667, 0.1697, 0.5836], ["C", 0.8336, 0.5009, 0.5856], ["C", 0.0003, 0.8337, 0.5828], ["C", 0.9982, 0.333, 0.5837], ["Si", 0.1664, 0.6677, 0.5424], ["Si", 0.3329, 0.9999, 0.5423], ["Si", 0.167, 0.1672, 0.5419], ["Si", 0.3328, 0.5, 0.5421], ["Si", 0.5008, 0.8341, 0.5425], ["Si", 0.5009, 0.3344, 0.5426], ["Si", 0.667, 0.6666, 0.5427], ["Si", 0.8327, 0.0003, 0.5421], ["Si", 0.6668, 0.1677, 0.5427], ["Si", 0.8329, 0.4998, 0.5433], ["Si", 0.0, 0.8327, 0.5423], ["Si", 0.9992, 0.333, 0.5426], ["C", 0.1667, 0.5, 0.5286], ["C", 0.3333, 0.8333, 0.5286], ["C", 0.1667, 1.0, 0.5286], ["C", 0.3333, 0.3333, 0.5286], ["C", 0.5, 0.6667, 0.5286], ["C", 0.5, 0.1667, 0.5286], ["C", 0.6667, 0.5, 0.5286], ["C", 0.8333, 0.8333, 0.5286], ["C", 0.6667, 1.0, 0.5286], ["C", 0.8333, 0.3333, 0.5286], ["C", 0.0, 0.6667, 0.5286], ["C", 0.0, 0.1667, 0.5286], ["Si", 0.1667, 0.5, 0.4874], ["Si", 0.3333, 0.8333, 0.4874], ["Si", 0.1667, 1.0, 0.4874], ["Si", 0.3333, 0.3333, 0.4874], ["Si", 0.5, 0.6667, 0.4874], ["Si", 0.5, 0.1667, 0.4874], ["Si", 0.6667, 0.5, 0.4874], ["Si", 0.8333, 0.8333, 0.4874], ["Si", 0.6667, 1.0, 0.4874], ["Si", 0.8333, 0.3333, 0.4874], ["Si", 0.0, 0.6667, 0.4874], ["Si", 0.0, 0.1667, 0.4874], ["C", 0.1667, 0.6667, 0.4736], ["C", 0.3333, 0.0, 0.4736], ["C", 0.1667, 0.1667, 0.4736], ["C", 0.3333, 0.5, 0.4736], ["C", 0.5, 0.8333, 0.4736], ["C", 0.5, 0.3333, 0.4736], ["C", 0.6667, 0.6667, 0.4736], ["C", 0.8333, 0.0, 0.4736], ["C", 0.6667, 0.1667, 0.4736], ["C", 0.8333, 0.5, 0.4736], ["C", 0.0, 0.8333, 0.4736], ["C", 0.0, 0.3333, 0.4736], ["Si", 0.1667, 0.6667, 0.4325], ["Si", 0.3333, 0.0, 0.4325], ["Si", 0.1667, 0.1667, 0.4325], ["Si", 0.3333, 0.5, 0.4325], ["Si", 0.5, 0.8333, 0.4325], ["Si", 0.5, 0.3333, 0.4325], ["Si", 0.6667, 0.6667, 0.4325], ["Si", 0.8333, 0.0, 0.4325], ["Si", 0.6667, 0.1667, 0.4325], ["Si", 0.8333, 0.5, 0.4325], ["Si", 0.0, 0.8333, 0.4325], ["Si", 0.0, 0.3333, 0.4325], ["C", 1.0, 0.5, 0.4189], ["C", 0.1667, 0.8333, 0.4189], ["C", 0.0, 0.0, 0.4189], ["C", 0.1667, 0.3333, 0.4189], ["C", 0.3333, 0.6667, 0.4189], ["C", 0.3333, 0.1667, 0.4189], ["C", 0.5, 0.5, 0.4189], ["C", 0.6667, 0.8333, 0.4189], ["C", 0.5, 1.0, 0.4189], ["C", 0.6667, 0.3333, 0.4189], ["C", 0.8333, 0.6667, 0.4189], ["C", 0.8333, 0.1667, 0.4189], ["Si", 1.0, 0.5, 0.3776], ["Si", 0.1667, 0.8333, 0.3776], ["Si", 0.0, 0.0, 0.3776], ["Si", 0.1667, 0.3333, 0.3776], ["Si", 0.3333, 0.6667, 0.3776], ["Si", 0.3333, 0.1667, 0.3776], ["Si", 0.5, 0.5, 0.3776], ["Si", 0.6667, 0.8333, 0.3776], ["Si", 0.5, 1.0, 0.3776], ["Si", 0.6667, 0.3333, 0.3776], ["Si", 0.8333, 0.6667, 0.3776], ["Si", 0.8333, 0.1667, 0.3776], ["C", 0.1667, 0.6667, 0.3639], ["C", 0.3333, 0.0, 0.3639], ["C", 0.1667, 0.1667, 0.3639], ["C", 0.3333, 0.5, 0.3639], ["C", 0.5, 0.8333, 0.3639], ["C", 0.5, 0.3333, 0.3639], ["C", 0.6667, 0.6667, 0.3639], ["C", 0.8333, 0.0, 0.3639], ["C", 0.6667, 0.1667, 0.3639], ["C", 0.8333, 0.5, 0.3639], ["C", 0.0, 0.8333, 0.3639], ["C", 0.0, 0.3333, 0.3639], ["H", 0.1667, 0.6667, 0.3406], ["H", 0.3333, 0.0, 0.3406], ["H", 0.1667, 0.1667, 0.3406], ["H", 0.3333, 0.5, 0.3406], ["H", 0.5, 0.8333, 0.3406], ["H", 0.5, 0.3333, 0.3406], ["H", 0.6667, 0.6667, 0.3406], ["H", 0.8333, 0.0, 0.3406], ["H", 0.6667, 0.1667, 0.3406], ["H", 0.8333, 0.5, 0.3406], ["H", 0.0, 0.8333, 0.3406], ["H", 0.0, 0.3333, 0.3406], ["Si", 0.0015, 0.498, 0.0003], ["Si", 0.1641, 0.8302, 0.0001], ["Si", 0.998, 0.0003, 0.9985], ["Si", 0.1685, 0.3371, 0.0008], ["Si", 0.3338, 0.6696, 0.0016], ["Si", 0.3339, 0.168, 0.9995], ["Si", 0.4988, 0.5007, 0.0015], ["Si", 0.6626, 0.8379, 0.9983], ["Si", 0.4948, 0.0034, 0.9995], ["Si", 0.6685, 0.3387, 0.9984], ["Si", 0.8296, 0.6715, 0.0018], ["Si", 0.8296, 0.1661, 0.9982], ["C", 0.166, 0.6654, 0.0141], ["C", 0.329, 0.0005, 0.0139], ["C", 0.1654, 0.1677, 0.0123], ["C", 0.3332, 0.5014, 0.0149], ["C", 0.4989, 0.8375, 0.0135], ["C", 0.5006, 0.3348, 0.0133], ["C", 0.662, 0.67, 0.0137], ["C", 0.8318, 0.0006, 0.0124], ["C", 0.6659, 0.1702, 0.0126], ["C", 0.8349, 0.5037, 0.0132], ["C", 0.999, 0.836, 0.0137], ["C", 0.9987, 0.3305, 0.0134], ["Si", 0.1665, 0.6666, 0.0551], ["Si", 0.3326, 0.0002, 0.0548], ["Si", 0.166, 0.1664, 0.0545], ["Si", 0.3332, 0.5001, 0.0556], ["Si", 0.5003, 0.8344, 0.0547], ["Si", 0.5003, 0.3332, 0.0548], ["Si", 0.6656, 0.6676, 0.055], ["Si", 0.833, 0.0, 0.0542], ["Si", 0.6667, 0.1675, 0.0542], ["Si", 0.8336, 0.5003, 0.0547], ["Si", 0.0001, 0.8343, 0.0549], ["Si", 0.9995, 0.3323, 0.0548], ["C", 0.1667, 0.5, 0.0685], ["C", 0.3333, 0.8333, 0.0685], ["C", 0.1667, 1.0, 0.0685], ["C", 0.3333, 0.3333, 0.0685], ["C", 0.5, 0.6667, 0.0685], ["C", 0.5, 0.1667, 0.0685], ["C", 0.6667, 0.5, 0.0685], ["C", 0.8333, 0.8333, 0.0685], ["C", 0.6667, 1.0, 0.0685], ["C", 0.8333, 0.3333, 0.0685], ["C", 0.0, 0.6667, 0.0685], ["C", 0.0, 0.1667, 0.0685], ["Si", 0.1667, 0.5, 0.1097], ["Si", 0.3333, 0.8333, 0.1097], ["Si", 0.1667, 1.0, 0.1097], ["Si", 0.3333, 0.3333, 0.1097], ["Si", 0.5, 0.6667, 0.1097], ["Si", 0.5, 0.1667, 0.1097], ["Si", 0.6667, 0.5, 0.1097], ["Si", 0.8333, 0.8333, 0.1097], ["Si", 0.6667, 1.0, 0.1097], ["Si", 0.8333, 0.3333, 0.1097], ["Si", 0.0, 0.6667, 0.1097], ["Si", 0.0, 0.1667, 0.1097], ["C", 0.1667, 0.6667, 0.1235], ["C", 0.3333, 0.0, 0.1235], ["C", 0.1667, 0.1667, 0.1235], ["C", 0.3333, 0.5, 0.1235], ["C", 0.5, 0.8333, 0.1235], ["C", 0.5, 0.3333, 0.1235], ["C", 0.6667, 0.6667, 0.1235], ["C", 0.8333, 0.0, 0.1235], ["C", 0.6667, 0.1667, 0.1235], ["C", 0.8333, 0.5, 0.1235], ["C", 0.0, 0.8333, 0.1235], ["C", 0.0, 0.3333, 0.1235], ["Si", 0.1667, 0.6667, 0.1646], ["Si", 0.3333, 0.0, 0.1646], ["Si", 0.1667, 0.1667, 0.1646], ["Si", 0.3333, 0.5, 0.1646], ["Si", 0.5, 0.8333, 0.1646], ["Si", 0.5, 0.3333, 0.1646], ["Si", 0.6667, 0.6667, 0.1646], ["Si", 0.8333, 0.0, 0.1646], ["Si", 0.6667, 0.1667, 0.1646], ["Si", 0.8333, 0.5, 0.1646], ["Si", 0.0, 0.8333, 0.1646], ["Si", 0.0, 0.3333, 0.1646], ["C", 1.0, 0.5, 0.1782], ["C", 0.1667, 0.8333, 0.1782], ["C", 0.0, 0.0, 0.1782], ["C", 0.1667, 0.3333, 0.1782], ["C", 0.3333, 0.6667, 0.1782], ["C", 0.3333, 0.1667, 0.1782], ["C", 0.5, 0.5, 0.1782], ["C", 0.6667, 0.8333, 0.1782], ["C", 0.5, 1.0, 0.1782], ["C", 0.6667, 0.3333, 0.1782], ["C", 0.8333, 0.6667, 0.1782], ["C", 0.8333, 0.1667, 0.1782], ["Si", 1.0, 0.5, 0.2194], ["Si", 0.1667, 0.8333, 0.2194], ["Si", 0.0, 0.0, 0.2194], ["Si", 0.1667, 0.3333, 0.2194], ["Si", 0.3333, 0.6667, 0.2194], ["Si", 0.3333, 0.1667, 0.2194], ["Si", 0.5, 0.5, 0.2194], ["Si", 0.6667, 0.8333, 0.2194], ["Si", 0.5, 1.0, 0.2194], ["Si", 0.6667, 0.3333, 0.2194], ["Si", 0.8333, 0.6667, 0.2194], ["Si", 0.8333, 0.1667, 0.2194], ["C", 0.1667, 0.6667, 0.2332], ["C", 0.3333, 0.0, 0.2332], ["C", 0.1667, 0.1667, 0.2332], ["C", 0.3333, 0.5, 0.2332], ["C", 0.5, 0.8333, 0.2332], ["C", 0.5, 0.3333, 0.2332], ["C", 0.6667, 0.6667, 0.2332], ["C", 0.8333, 0.0, 0.2332], ["C", 0.6667, 0.1667, 0.2332], ["C", 0.8333, 0.5, 0.2332], ["C", 0.0, 0.8333, 0.2332], ["C", 0.0, 0.3333, 0.2332], ["H", 0.1667, 0.6667, 0.2565], ["H", 0.3333, 0.0, 0.2565], ["H", 0.1667, 0.1667, 0.2565], ["H", 0.3333, 0.5, 0.2565], ["H", 0.5, 0.8333, 0.2565], ["H", 0.5, 0.3333, 0.2565], ["H", 0.6667, 0.6667, 0.2565], ["H", 0.8333, 0.0, 0.2565], ["H", 0.6667, 0.1667, 0.2565], ["H", 0.8333, 0.5, 0.2565], ["H", 0.0, 0.8333, 0.2565], ["H", 0.0, 0.3333, 0.2565], ["N", 0.8348, 0.9232, 0.8232], ["O", 0.2256, 0.6089, 0.8549], ["Y", 0.8695, 0.3277, 0.6671], ["O", 0.7047, 0.8199, 0.892], ["Y", 0.0369, 0.5411, 0.7468], ["O", 0.1004, 0.2535, 0.8972], ["O", 0.6747, 0.361, 0.9629], ["O", 0.4185, 0.1289, 0.6804], ["N", 0.0952, 0.4632, 0.6942], ["O", 0.2102, 0.8883, 0.8503], ["O", 0.042, 0.0169, 0.8733], ["Y", 0.8153, 0.7305, 0.7861], ["O", 0.3063, 0.1509, 0.7977], ["N", 0.5593, 0.91, 0.7371], ["Y", 0.1406, 0.4033, 0.8287], ["Y", 0.5547, 0.8821, 0.7828], ["O", 0.0447, 0.1528, 0.7942], ["Y", 0.8526, 0.0417, 0.8699], ["O", 0.481, 0.5088, 0.6335], ["Y", 0.1912, 0.7501, 0.8121], ["O", 0.6591, 0.645, 0.7008], ["O", 0.9889, 0.776, 0.9139], ["Si", 0.8819, 0.0909, 0.809], ["N", 0.8535, 0.33, 0.7512], ["O", 0.2389, 0.2519, 0.849], ["O", 0.3456, 0.1689, 0.6316], ["Y", 0.6262, 0.9654, 0.6634], ["O", 0.0562, 0.8403, 0.7943], ["N", 0.1315, 0.843, 0.703], ["Y", 0.0904, 0.684, 0.8807], ["O", 0.5091, 0.5477, 0.8575], ["Si", 0.4161, 0.1135, 0.7795], ["Y", 0.1053, 0.0105, 0.8268], ["Y", 0.7696, 0.3414, 0.8785], ["O", 0.0377, 0.514, 0.7979], ["O", 0.1562, 0.8167, 0.9651], ["Y", 0.7998, 0.3306, 0.7992], ["Y", 0.3873, 0.9479, 0.7118], ["O", 0.6625, 0.8473, 0.9623], ["Y", 0.4942, 0.6824, 0.719], ["O", 0.3227, 0.4325, 0.799], ["Y", 0.8794, 0.5557, 0.9394], ["O", 0.3405, 0.4464, 0.697], ["O", 0.8479, 0.5982, 0.7511], ["Y", 0.9968, 0.3114, 0.9311], ["O", 0.336, 0.1718, 0.9638], ["O", 0.3485, 0.0802, 0.7465], ["O", 0.8085, 0.1634, 0.9017], ["Si", 0.4881, 0.1611, 0.6473], ["O", 0.0022, 0.4826, 0.965], ["O", 0.9083, 0.9097, 0.6788], ["O", 0.3429, 0.6858, 0.7952], ["Y", 0.475, 0.378, 0.8241], ["Y", 0.1284, 0.0858, 0.7557], ["Si", 0.8507, 0.8537, 0.6459], ["O", 0.9992, 0.9946, 0.9617], ["O", 0.9032, 0.5716, 0.856], ["Y", 0.6144, 0.0213, 0.9293], ["N", 0.3046, 0.1523, 0.9006], ["O", 0.4846, 0.0052, 0.9647], ["O", 0.1, 0.2326, 0.726], ["Y", 0.8133, 0.824, 0.934], ["O", 0.539, 0.6576, 0.7691], ["O", 0.5831, 0.255, 0.8458], ["Y", 0.6936, 0.35, 0.728], ["N", 0.6956, 0.844, 0.6347], ["Y", 0.176, 0.9839, 0.937], ["O", 0.9959, 0.9949, 0.63], ["Y", 0.8876, 0.76, 0.7155], ["O", 0.8228, 0.161, 0.6338], ["O", 0.8142, 0.6794, 0.9663], ["O", 0.9017, 0.919, 0.7483], ["Y", 0.6536, 0.5209, 0.6625], ["Si", 0.1846, 0.1804, 0.8821], ["Y", 0.1665, 0.0147, 0.6656], ["O", 0.7647, 0.09, 0.7853], ["O", 0.3569, 0.5261, 0.9176], ["Si", 0.1904, 0.4065, 0.7159], ["O", 0.5765, 0.2598, 0.7781], ["Si", 0.3618, 0.5639, 0.7766], ["O", 0.1934, 0.3661, 0.9638], ["Y", 0.81, 0.1092, 0.7344], ["O", 0.0182, 0.5047, 0.6334], ["N", 0.4976, 0.0182, 0.6342], ["Y", 0.0608, 0.6711, 0.6678], ["Y", 0.2872, 0.5235, 0.6573], ["O", 0.164, 0.3302, 0.6327], ["O", 0.7019, 0.496, 0.9039], ["O", 0.3403, 0.6538, 0.9657], ["Y", 0.5026, 0.3214, 0.9288], ["O", 0.4493, 0.8876, 0.8931], ["N", 0.2613, 0.5249, 0.7456], ["Y", 0.7396, 0.6454, 0.8631], ["O", 0.9742, 0.4757, 0.9062], ["O", 0.4083, 0.9703, 0.7946], ["Si", 0.3438, 0.5161, 0.9519], ["O", 0.479, 0.4965, 0.9646], ["O", 0.4187, 0.7685, 0.6822], ["Y", 0.4218, 0.0634, 0.872], ["O", 0.8268, 0.1633, 0.9625], ["N", 0.8419, 0.691, 0.6367], ["O", 0.7, 0.5553, 0.8163], ["N", 0.7084, 0.1628, 0.6972], ["O", 0.829, 0.5052, 0.6902], ["N", 0.6427, 0.3213, 0.6378], ["Y", 0.4349, 0.675, 0.881], ["N", 0.164, 0.8495, 0.6365], ["O", 0.5793, 0.1899, 0.9075], ["N", 0.8982, 0.2228, 0.8341]]}, "structure_after_r2scan": {"lattice_angstrom": [[9.228, 5.328, 0.0], [-9.228, 5.328, 0.0], [0.0, 0.0, 45.896]], "sites_fractional": [["Si", 0.0043, 0.4994, 0.5986], ["Si", 0.1671, 0.8372, 0.6002], ["Si", 0.9996, 0.9975, 0.5947], ["Si", 0.1585, 0.3242, 0.5971], ["Si", 0.3326, 0.6678, 0.5891], ["Si", 0.3339, 0.1656, 0.5955], ["Si", 0.4998, 0.5003, 0.5975], ["Si", 0.6718, 0.8317, 0.5982], ["Si", 0.4982, 0.0013, 0.5978], ["Si", 0.6641, 0.3291, 0.5992], ["Si", 0.8347, 0.6671, 0.5986], ["Si", 0.8298, 0.163, 0.5982], ["C", 0.1659, 0.6685, 0.5838], ["C", 0.3323, 0.9986, 0.583], ["C", 0.167, 0.1647, 0.5829], ["C", 0.3297, 0.4973, 0.5841], ["C", 0.5029, 0.8341, 0.5847], ["C", 0.5002, 0.3345, 0.5835], ["C", 0.666, 0.6643, 0.5834], ["C", 0.8331, 0.9999, 0.5829], ["C", 0.666, 0.1655, 0.5834], ["C", 0.8343, 0.4981, 0.5859], ["C", 0.0003, 0.831, 0.583], ["C", 0.997, 0.3309, 0.5838], ["Si", 0.1656, 0.6673, 0.5419], ["Si", 0.3328, 0.9997, 0.5424], ["Si", 0.1663, 0.1658, 0.542], ["Si", 0.3325, 0.499, 0.5416], ["Si", 0.5015, 0.8345, 0.5419], ["Si", 0.5011, 0.3338, 0.5425], ["Si", 0.6674, 0.6663, 0.5427], ["Si", 0.8331, 0.9999, 0.5423], ["Si", 0.6666, 0.1672, 0.5427], ["Si", 0.833, 0.499, 0.5435], ["Si", 0.0002, 0.8326, 0.5425], ["Si", 0.9983, 0.3322, 0.5427], ["C", 0.1667, 0.5, 0.5286], ["C", 0.3333, 0.8333, 0.5286], ["C", 0.1667, 1.0, 0.5286], ["C", 0.3333, 0.3333, 0.5286], ["C", 0.5, 0.6667, 0.5286], ["C", 0.5, 0.1667, 0.5286], ["C", 0.6667, 0.5, 0.5286], ["C", 0.8333, 0.8333, 0.5286], ["C", 0.6667, 1.0, 0.5286], ["C", 0.8333, 0.3333, 0.5286], ["C", 0.0, 0.6667, 0.5286], ["C", 0.0, 0.1667, 0.5286], ["Si", 0.1667, 0.5, 0.4874], ["Si", 0.3333, 0.8333, 0.4874], ["Si", 0.1667, 1.0, 0.4874], ["Si", 0.3333, 0.3333, 0.4874], ["Si", 0.5, 0.6667, 0.4874], ["Si", 0.5, 0.1667, 0.4874], ["Si", 0.6667, 0.5, 0.4874], ["Si", 0.8333, 0.8333, 0.4874], ["Si", 0.6667, 1.0, 0.4874], ["Si", 0.8333, 0.3333, 0.4874], ["Si", 0.0, 0.6667, 0.4874], ["Si", 0.0, 0.1667, 0.4874], ["C", 0.1667, 0.6667, 0.4736], ["C", 0.3333, 0.0, 0.4736], ["C", 0.1667, 0.1667, 0.4736], ["C", 0.3333, 0.5, 0.4736], ["C", 0.5, 0.8333, 0.4736], ["C", 0.5, 0.3333, 0.4736], ["C", 0.6667, 0.6667, 0.4736], ["C", 0.8333, 0.0, 0.4736], ["C", 0.6667, 0.1667, 0.4736], ["C", 0.8333, 0.5, 0.4736], ["C", 0.0, 0.8333, 0.4736], ["C", 0.0, 0.3333, 0.4736], ["Si", 0.1667, 0.6667, 0.4325], ["Si", 0.3333, 0.0, 0.4325], ["Si", 0.1667, 0.1667, 0.4325], ["Si", 0.3333, 0.5, 0.4325], ["Si", 0.5, 0.8333, 0.4325], ["Si", 0.5, 0.3333, 0.4325], ["Si", 0.6667, 0.6667, 0.4325], ["Si", 0.8333, 0.0, 0.4325], ["Si", 0.6667, 0.1667, 0.4325], ["Si", 0.8333, 0.5, 0.4325], ["Si", 0.0, 0.8333, 0.4325], ["Si", 0.0, 0.3333, 0.4325], ["C", 1.0, 0.5, 0.4189], ["C", 0.1667, 0.8333, 0.4189], ["C", 0.0, 0.0, 0.4189], ["C", 0.1667, 0.3333, 0.4189], ["C", 0.3333, 0.6667, 0.4189], ["C", 0.3333, 0.1667, 0.4189], ["C", 0.5, 0.5, 0.4189], ["C", 0.6667, 0.8333, 0.4189], ["C", 0.5, 1.0, 0.4189], ["C", 0.6667, 0.3333, 0.4189], ["C", 0.8333, 0.6667, 0.4189], ["C", 0.8333, 0.1667, 0.4189], ["Si", 1.0, 0.5, 0.3776], ["Si", 0.1667, 0.8333, 0.3776], ["Si", 0.0, 0.0, 0.3776], ["Si", 0.1667, 0.3333, 0.3776], ["Si", 0.3333, 0.6667, 0.3776], ["Si", 0.3333, 0.1667, 0.3776], ["Si", 0.5, 0.5, 0.3776], ["Si", 0.6667, 0.8333, 0.3776], ["Si", 0.5, 1.0, 0.3776], ["Si", 0.6667, 0.3333, 0.3776], ["Si", 0.8333, 0.6667, 0.3776], ["Si", 0.8333, 0.1667, 0.3776], ["C", 0.1667, 0.6667, 0.3639], ["C", 0.3333, 0.0, 0.3639], ["C", 0.1667, 0.1667, 0.3639], ["C", 0.3333, 0.5, 0.3639], ["C", 0.5, 0.8333, 0.3639], ["C", 0.5, 0.3333, 0.3639], ["C", 0.6667, 0.6667, 0.3639], ["C", 0.8333, 0.0, 0.3639], ["C", 0.6667, 0.1667, 0.3639], ["C", 0.8333, 0.5, 0.3639], ["C", 0.0, 0.8333, 0.3639], ["C", 0.0, 0.3333, 0.3639], ["H", 0.1667, 0.6667, 0.3406], ["H", 0.3333, 0.0, 0.3406], ["H", 0.1667, 0.1667, 0.3406], ["H", 0.3333, 0.5, 0.3406], ["H", 0.5, 0.8333, 0.3406], ["H", 0.5, 0.3333, 0.3406], ["H", 0.6667, 0.6667, 0.3406], ["H", 0.8333, 0.0, 0.3406], ["H", 0.6667, 0.1667, 0.3406], ["H", 0.8333, 0.5, 0.3406], ["H", 0.0, 0.8333, 0.3406], ["H", 0.0, 0.3333, 0.3406], ["Si", 0.0035, 0.4968, 0.0005], ["Si", 0.165, 0.8287, 0.0006], ["Si", 0.9991, 0.9991, 0.9985], ["Si", 0.1693, 0.3358, 0.001], ["Si", 0.3349, 0.6688, 0.0016], ["Si", 0.3351, 0.1673, 1.0], ["Si", 0.4999, 0.5, 0.0017], ["Si", 0.6645, 0.8369, 0.9982], ["Si", 0.4962, 0.0021, 0.9993], ["Si", 0.67, 0.3375, 0.9989], ["Si", 0.8307, 0.6703, 0.002], ["Si", 0.832, 0.1658, 0.9981], ["C", 0.1674, 0.6645, 0.0143], ["C", 0.3306, 0.9996, 0.014], ["C", 0.1663, 0.1669, 0.0125], ["C", 0.3341, 0.5006, 0.0149], ["C", 0.5003, 0.8365, 0.0133], ["C", 0.5018, 0.3344, 0.0135], ["C", 0.6632, 0.6691, 0.0138], ["C", 0.8333, 0.0001, 0.0123], ["C", 0.6673, 0.1688, 0.0126], ["C", 0.8367, 0.5031, 0.0133], ["C", 1.0, 0.8351, 0.0139], ["C", 0.9999, 0.3296, 0.0136], ["Si", 0.1668, 0.6663, 0.0551], ["Si", 0.3329, 0.9999, 0.0547], ["Si", 0.1659, 0.1661, 0.0544], ["Si", 0.3333, 0.4999, 0.0556], ["Si", 0.5004, 0.8342, 0.0546], ["Si", 0.5005, 0.3331, 0.0548], ["Si", 0.6657, 0.6675, 0.055], ["Si", 0.8332, 0.9999, 0.0541], ["Si", 0.6669, 0.1671, 0.0541], ["Si", 0.8341, 0.5003, 0.0547], ["Si", 0.0002, 0.8342, 0.0548], ["Si", 0.9996, 0.332, 0.0548], ["C", 0.1667, 0.5, 0.0685], ["C", 0.3333, 0.8333, 0.0685], ["C", 0.1667, 1.0, 0.0685], ["C", 0.3333, 0.3333, 0.0685], ["C", 0.5, 0.6667, 0.0685], ["C", 0.5, 0.1667, 0.0685], ["C", 0.6667, 0.5, 0.0685], ["C", 0.8333, 0.8333, 0.0685], ["C", 0.6667, 1.0, 0.0685], ["C", 0.8333, 0.3333, 0.0685], ["C", 0.0, 0.6667, 0.0685], ["C", 0.0, 0.1667, 0.0685], ["Si", 0.1667, 0.5, 0.1097], ["Si", 0.3333, 0.8333, 0.1097], ["Si", 0.1667, 1.0, 0.1097], ["Si", 0.3333, 0.3333, 0.1097], ["Si", 0.5, 0.6667, 0.1097], ["Si", 0.5, 0.1667, 0.1097], ["Si", 0.6667, 0.5, 0.1097], ["Si", 0.8333, 0.8333, 0.1097], ["Si", 0.6667, 1.0, 0.1097], ["Si", 0.8333, 0.3333, 0.1097], ["Si", 0.0, 0.6667, 0.1097], ["Si", 0.0, 0.1667, 0.1097], ["C", 0.1667, 0.6667, 0.1235], ["C", 0.3333, 0.0, 0.1235], ["C", 0.1667, 0.1667, 0.1235], ["C", 0.3333, 0.5, 0.1235], ["C", 0.5, 0.8333, 0.1235], ["C", 0.5, 0.3333, 0.1235], ["C", 0.6667, 0.6667, 0.1235], ["C", 0.8333, 0.0, 0.1235], ["C", 0.6667, 0.1667, 0.1235], ["C", 0.8333, 0.5, 0.1235], ["C", 0.0, 0.8333, 0.1235], ["C", 0.0, 0.3333, 0.1235], ["Si", 0.1667, 0.6667, 0.1646], ["Si", 0.3333, 0.0, 0.1646], ["Si", 0.1667, 0.1667, 0.1646], ["Si", 0.3333, 0.5, 0.1646], ["Si", 0.5, 0.8333, 0.1646], ["Si", 0.5, 0.3333, 0.1646], ["Si", 0.6667, 0.6667, 0.1646], ["Si", 0.8333, 0.0, 0.1646], ["Si", 0.6667, 0.1667, 0.1646], ["Si", 0.8333, 0.5, 0.1646], ["Si", 0.0, 0.8333, 0.1646], ["Si", 0.0, 0.3333, 0.1646], ["C", 1.0, 0.5, 0.1782], ["C", 0.1667, 0.8333, 0.1782], ["C", 0.0, 0.0, 0.1782], ["C", 0.1667, 0.3333, 0.1782], ["C", 0.3333, 0.6667, 0.1782], ["C", 0.3333, 0.1667, 0.1782], ["C", 0.5, 0.5, 0.1782], ["C", 0.6667, 0.8333, 0.1782], ["C", 0.5, 1.0, 0.1782], ["C", 0.6667, 0.3333, 0.1782], ["C", 0.8333, 0.6667, 0.1782], ["C", 0.8333, 0.1667, 0.1782], ["Si", 1.0, 0.5, 0.2194], ["Si", 0.1667, 0.8333, 0.2194], ["Si", 0.0, 0.0, 0.2194], ["Si", 0.1667, 0.3333, 0.2194], ["Si", 0.3333, 0.6667, 0.2194], ["Si", 0.3333, 0.1667, 0.2194], ["Si", 0.5, 0.5, 0.2194], ["Si", 0.6667, 0.8333, 0.2194], ["Si", 0.5, 1.0, 0.2194], ["Si", 0.6667, 0.3333, 0.2194], ["Si", 0.8333, 0.6667, 0.2194], ["Si", 0.8333, 0.1667, 0.2194], ["C", 0.1667, 0.6667, 0.2332], ["C", 0.3333, 0.0, 0.2332], ["C", 0.1667, 0.1667, 0.2332], ["C", 0.3333, 0.5, 0.2332], ["C", 0.5, 0.8333, 0.2332], ["C", 0.5, 0.3333, 0.2332], ["C", 0.6667, 0.6667, 0.2332], ["C", 0.8333, 0.0, 0.2332], ["C", 0.6667, 0.1667, 0.2332], ["C", 0.8333, 0.5, 0.2332], ["C", 0.0, 0.8333, 0.2332], ["C", 0.0, 0.3333, 0.2332], ["H", 0.1667, 0.6667, 0.2565], ["H", 0.3333, 0.0, 0.2565], ["H", 0.1667, 0.1667, 0.2565], ["H", 0.3333, 0.5, 0.2565], ["H", 0.5, 0.8333, 0.2565], ["H", 0.5, 0.3333, 0.2565], ["H", 0.6667, 0.6667, 0.2565], ["H", 0.8333, 0.0, 0.2565], ["H", 0.6667, 0.1667, 0.2565], ["H", 0.8333, 0.5, 0.2565], ["H", 0.0, 0.8333, 0.2565], ["H", 0.0, 0.3333, 0.2565], ["N", 0.8461, 0.8909, 0.8246], ["O", 0.2363, 0.6101, 0.855], ["Y", 0.885, 0.3317, 0.667], ["O", 0.713, 0.8236, 0.8915], ["Y", 0.0613, 0.5189, 0.7514], ["O", 0.1007, 0.2503, 0.8934], ["O", 0.6783, 0.3595, 0.9636], ["O", 0.425, 0.1267, 0.6806], ["N", 0.0999, 0.4308, 0.6937], ["O", 0.2259, 0.8838, 0.8508], ["O", 0.052, 0.0099, 0.8733], ["Y", 0.8447, 0.7112, 0.7839], ["O", 0.339, 0.1444, 0.8012], ["N", 0.5637, 0.8875, 0.7321], ["Y", 0.1504, 0.391, 0.8326], ["Y", 0.5595, 0.8557, 0.7781], ["O", 0.0511, 0.1016, 0.7909], ["Y", 0.8679, 0.0473, 0.8703], ["O", 0.4862, 0.5015, 0.6331], ["Y", 0.2078, 0.7363, 0.8141], ["O", 0.658, 0.6226, 0.7011], ["O", 0.998, 0.7771, 0.9151], ["Si", 0.894, 0.0517, 0.8071], ["N", 0.8792, 0.306, 0.7521], ["O", 0.2513, 0.2429, 0.8489], ["O", 0.3443, 0.1625, 0.6318], ["Y", 0.6375, 0.972, 0.6631], ["O", 0.0825, 0.8295, 0.7933], ["N", 0.1506, 0.8447, 0.703], ["Y", 0.0953, 0.6903, 0.8818], ["O", 0.519, 0.5546, 0.8568], ["Si", 0.4369, 0.0979, 0.7817], ["Y", 0.1263, 0.001, 0.827], ["Y", 0.7683, 0.3573, 0.8806], ["O", 0.0431, 0.49, 0.8014], ["O", 0.1559, 0.8131, 0.9656], ["Y", 0.8145, 0.2897, 0.7985], ["Y", 0.404, 0.9536, 0.7123], ["O", 0.6671, 0.846, 0.9621], ["Y", 0.4889, 0.6562, 0.717], ["O", 0.3257, 0.4262, 0.8015], ["Y", 0.8857, 0.5565, 0.9406], ["O", 0.3406, 0.4077, 0.6956], ["O", 0.8724, 0.5743, 0.7502], ["Y", 0.003, 0.3131, 0.9301], ["O", 0.3374, 0.1708, 0.9644], ["O", 0.3574, 0.0542, 0.7495], ["O", 0.8166, 0.169, 0.9009], ["Si", 0.4879, 0.156, 0.6471], ["O", 0.0059, 0.4797, 0.9652], ["O", 0.9051, 0.8921, 0.6794], ["O", 0.3303, 0.6687, 0.7868], ["Y", 0.4859, 0.3748, 0.8252], ["Y", 0.1322, 0.0369, 0.7529], ["Si", 0.8474, 0.8434, 0.6462], ["O", 0.0013, 0.9922, 0.9617], ["O", 0.9087, 0.5895, 0.8572], ["Y", 0.625, 0.0251, 0.9299], ["N", 0.3113, 0.1511, 0.9012], ["O", 0.487, 0.0037, 0.9644], ["O", 0.0993, 0.1907, 0.7236], ["Y", 0.8155, 0.8184, 0.9337], ["O", 0.533, 0.6329, 0.7664], ["O", 0.5948, 0.2547, 0.8469], ["Y", 0.7217, 0.3392, 0.7291], ["N", 0.6939, 0.8407, 0.6352], ["Y", 0.1809, 0.9826, 0.938], ["O", 0.9939, 0.9864, 0.6306], ["Y", 0.8944, 0.7242, 0.7119], ["O", 0.8215, 0.1567, 0.6338], ["O", 0.8156, 0.6772, 0.9666], ["O", 0.9065, 0.8739, 0.7469], ["Y", 0.6598, 0.5065, 0.6622], ["Si", 0.1912, 0.1736, 0.8818], ["Y", 0.1647, 0.0031, 0.6656], ["O", 0.7775, 0.0486, 0.7828], ["O", 0.3524, 0.5199, 0.9177], ["Si", 0.1894, 0.3664, 0.7146], ["O", 0.5994, 0.2363, 0.7762], ["Si", 0.3588, 0.5376, 0.775], ["O", 0.1939, 0.3632, 0.9638], ["Y", 0.832, 0.0938, 0.732], ["O", 0.032, 0.5089, 0.6339], ["N", 0.497, 0.011, 0.6347], ["Y", 0.1426, 0.6823, 0.6704], ["Y", 0.2941, 0.4912, 0.6576], ["O", 0.1561, 0.3138, 0.632], ["O", 0.7067, 0.4942, 0.907], ["O", 0.3409, 0.6516, 0.9657], ["Y", 0.507, 0.3207, 0.9302], ["O", 0.4654, 0.891, 0.8931], ["N", 0.2599, 0.4785, 0.7445], ["Y", 0.7545, 0.6758, 0.8562], ["O", 0.982, 0.4796, 0.906], ["O", 0.4347, 0.957, 0.7967], ["Si", 0.3438, 0.5134, 0.9521], ["O", 0.4799, 0.4958, 0.9648], ["O", 0.3783, 0.7284, 0.6792], ["Y", 0.434, 0.0634, 0.8728], ["O", 0.8335, 0.1652, 0.9622], ["N", 0.8325, 0.6827, 0.6358], ["O", 0.7009, 0.5513, 0.8144], ["N", 0.7228, 0.16, 0.6979], ["O", 0.8386, 0.4961, 0.6901], ["N", 0.642, 0.313, 0.637], ["Y", 0.4453, 0.6761, 0.8821], ["N", 0.1682, 0.8408, 0.6369], ["O", 0.5846, 0.1904, 0.9085], ["N", 0.9179, 0.1923, 0.8303]]}, "definitions": "The barrier for holes is the channel's valence edge less the insulator's, and that for electrons is the insulator's conduction edge less the channel's. By our own rule, the glass's valence edge passes over one filled level for every 20 anions, which in oxides usually puts it 0.2 to 0.7 eV under the highest, and with nitrogen can put it further. Its conduction edge passes over up to as many empty levels that are spread over fewer than ten atoms.", "run_times": ["r²SCAN and HSE06 on the channel's crystal (8 atoms): 8 s on 16 vCPUs (Intel Xeon).", "melt, quench and vibrations of the glass with PET-MAD, 6 runs (103 atoms): 1,807 to 1,967 s each on 4 vCPUs (AMD EPYC).", "r²SCAN relaxation of the glass in the DFT code, 6 runs (103 atoms): 127 to 944 s each on 16 vCPUs (AMD EPYC).", "levels of the glass in the DFT code, once with HSE06 and twice with dielectric-dependent PBE0, 6 runs (103 atoms): 191 to 535 s each on 16 vCPUs (AMD EPYC, Intel Xeon).", "melt and quench of the insulator on the channel with PET-MAD, 10 runs (277 atoms): 583 to 3,719 s each on 16 vCPUs (AMD EPYC, Intel Xeon).", "r²SCAN relaxation of the stack in the DFT code, 10 runs (373 atoms): 190 to 739 s each on 16 vCPUs (AMD EPYC, Intel Xeon)."]}